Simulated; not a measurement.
{"formula": "InTaO4", "space_group": "P2/c", "property": "dielectric response", "method": {"name": "r²SCAN perturbation theory, at 0 K", "program": "dft", "known_error": "In our tests against measurements, in r²SCAN, electronic permittivities under 5, in transition metals' compounds, were typically 10% off (4 crystals), and static ones under 20 were 4% off (85, mostly measured at room temperature)."}, "notes": ["The indices and the reflectance, at normal incidence, hold well below the gap and above the vibrations, and the polarisability is by Clausius and Mossotti's relation. A single permittivity is a mean over directions, and the single index and the reflectance follow from the mean electronic permittivity. The principal indices are listed lowest first, and the birefringence is their spread.", "Tensors have x along a and y in the plane of a and b, and a Born tensor is that of the atom at its site's listed position, with a row for each direction of the field. An element's sites are numbered in the structure's order.", "The listed frequencies are harmonic, at Γ and transverse, with each degenerate set given once. Stability away from Γ wasn't calculated.", "The values leave out spin–orbit coupling.", "The remaining notes are on the crystal's structure and ground state.", "In a wide-gap oxide of Ti, V, Nb, Ta, Mo or W, the gap in r²SCAN is typically 0 to 15% below the measured edge of absorption, by our tests."], "values": {"static_permittivity": 17.0, "electronic_permittivity": 4.5, "ionic_permittivity": 12.5, "refractive_index": 2.12, "principal_refractive_indices": [2.086, 2.109, 2.165], "birefringence": 0.08, "reflectance_below_the_gap": 0.129, "electronic_polarisability_Å3_per_formula_unit": 9.32, "static_permittivity_tensor": [[16.9, 0, 2.7], [0, 14.8, 0], [2.7, 0, 19.3]], "electronic_permittivity_tensor": [[4.49, 0, 0.09], [0, 4.35, 0], [0.09, 0, 4.65]], "born_charges_e": [{"site": "In", "mean": 3.89, "tensor": [[4.29, 0, -0.02], [0, 3.72, 0], [0.01, 0, 3.66]]}, {"site": "Ta", "mean": 6.06, "tensor": [[5.5, 0, 0.36], [0, 5.86, 0], [0.36, 0, 6.82]]}, {"site": "O1", "mean": -2.45, "tensor": [[-2.64, -1.17, -0.84], [-1.27, -2.57, -0.54], [-0.92, -0.47, -2.13]]}, {"site": "O2", "mean": -2.53, "tensor": [[-2.25, -0.51, 0.67], [-0.53, -2.22, -0.53], [0.74, -0.72, -3.11]]}], "infrared_active_frequencies_cm-1": [154, 181, 184, 224, 263, 293, 329, 336, 446, 472, 497, 519, 600, 615, 777], "permittivity_that_each_adds": [0.83, 0.54, 1.6, 1.42, 1.67, 1.63, 0.17, 1.31, 0.58, 0.76, 0.62, 0.44, 0.07, 0.81, 0.05], "other_optical_frequencies_cm-1": [108, 114, 144, 167, 185, 218, 276, 287, 300, 361, 410, 416, 481, 517, 645, 657, 680, 821], "highest_polar_longitudinal_frequency_cm-1": 812}, "measured": ["The measured highest Raman-active phonon that isn't an LO mode is 829 cm⁻¹, at room temperature, by Raman scattering, on a polycrystal (Errandonea et al., arXiv:1610.06739, 2016).", "A measured frequency includes anharmonicity, which a harmonic one leaves out, and a mode that the measurement doesn't see can lie higher.", "Measured: highest zone-centre phonon 829 cm⁻¹ (powder, Raman scattering)."], "structure": {"cell": {"a": 4.843, "b": 5.799, "c": 5.168, "beta": 91.31}, "sites": [["In", "2e", 0, 0.1772, 0.25], ["Ta", "2f", 0.5, 0.6733, 0.25], ["O", "4g", 0.2404, 0.1202, 0.5994], ["O", "4g", 0.2856, 0.3969, 0.0633]], "relaxed_in": "r²SCAN", "starting_structure": "a measured one from the Crystallography Open Database"}, "ground_state": {"method": "r²SCAN", "program": "dft", "energy_above_hull_meV_per_atom": 0, "magnetic_order": "none"}, "notes_on_the_results": {"notes": ["Of the 12.5 that the ions add to the mean permittivity, 1.67 comes from the vibration at 263 cm⁻¹ (kinetic energy 47% O, 30% Ta and 23% In), 1.63 from that at 293 cm⁻¹ (88% O and 12% Ta) and 1.60 from that at 184 cm⁻¹ (44% In, 30% O and 26% Ta). The lowest vibration that adds 0.1 or more is at 154 cm⁻¹ (47% In, 35% O and 17% Ta), and adds 0.83. The polar vibrations' mean frequency, weighted by what each adds and taken over inverse squares, is 253 cm⁻¹.", "The lowest optical vibration's kinetic energy is 69% Ta and 26% In, and the highest one's 98% O.", "The structure's symmetry forbids piezoelectricity."]}, "run_times": {"this_property": ["r²SCAN DFPT Γ-point phonons, permittivity and Born charges with their ground state (12 atoms, 72 k-points, 288-point k-mesh for the field's response in a reduced basis): 1.9 min on 16 vCPUs (AMD EPYC)."]}}